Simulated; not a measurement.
{"reaction": "Zr(NEt2)4 + HF → ZrF(NEt2)3 + HNEt2", "what": "Exchange of NEt2 in tetrakis(diethylamido)zirconium with HF, in the gas", "ligands": {"NEt2": "diethylamido"}, "about": "Each species is calculated as one uncharged molecule in vacuum, in its lowest form found, whatever its form in a real solid, liquid or vapour. Molecules are chosen to fill series, and some have never been made.", "series": ["Exchange of NEt2 in M(NEt2)4 with HF, in the gas", "Exchange of X in ZrX4 with HF, in the gas", "Exchange of NEt2 in Zr(NEt2)4 with a co-reactant, in the gas"], "method": {"program": "The DFT code, in Gaussian basis sets, with all electrons and scalar relativity (X2C).", "structures": "Shapes, conformers and spins were searched with the learned potential OrbMol-v2. The lowest few of each spin were then relaxed in PBE0-D3(BJ), which also gave the harmonic vibrations. That used x2c-TZVPPall on C and H, and the energies' basis on other atoms.", "energies": "Single points on those structures, each with a search for lower electronic states, in x2c-TZVPPall (quadruple zeta from K on) with added diffuse functions, and with no counterpoise correction. Open shells are unrestricted, and so is a singlet where that lowers it. Each species has the spin that is lowest in ωB97M-V, which is the main method. ωB97M(2) is a double hybrid.", "thermal_terms": "An ideal gas at 1 bar, of rigid rotors with PBE0-D3(BJ)'s unscaled harmonic vibrations. The entropy of modes under about 100 cm⁻¹ is damped by Grimme's formula. Only one conformer counts, so entropies and free energies of floppy molecules are rough. All the methods share these terms, and the spin–orbit shift.", "charges_and_bond_orders": "Intrinsic charges and spin populations come from the DFT code's own form of intrinsic atomic orbitals, and bond orders are Wiberg–Mayer indices in similar orbitals.", "spin_orbit_coupling": "Its shift is that of self-consistent two-component PBE0, in a triple-zeta basis with spin–orbit core potentials on heavy atoms. A light degenerate radical has its first-order lowering instead, and a free F, Cl or Br atom has its hydride's shift plus that lowering (an atom's from the DFT code's built-in PBE atom)."}, "check_against_measurements": "This reaction counts as unchecked, as the check had too few cases like it. On 30 measured exchange enthalpies (nearly all the mean, per ligand, of replacing all of a centre's halides, methyls or hydrides with HF or water), ωB97M-V is off by a mean of 5 kJ/mol (11%), and passes the marks that were set beforehand.", "check_of_the_search": "Of 139 random reactions that were searched again, with 2.5 times the effort and other random starts, 0 of 263 species and 2 of 32 saddles came out over 4 kJ/mol lower. The largest fall in a barrier was 41 kJ/mol (13%). The reaction enthalpies moved by a mean of 0.1 kJ/mol (0.04%). That leaves out 1 whose repeat hadn't ended.", "products_less_reactants": {"enthalpy_at_298_K_kJ_per_mol": {"ωB97M-V": -131.4, "PBE0-D3(BJ)": -124.3, "r²SCAN-D4": -136.9, "ωB97M(2)": -128.6}, "agreement": "The 4 values agree on its sign. They span 13 kJ/mol, or 10% of ωB97M-V's.", "its_parts_kJ_per_mol": {"ωB97M-V electronic energy": -138.1, "spin–orbit shift": 0.0, "PBE0-D3(BJ) zero-point energy": 12.5, "heating to 298 K": -5.9}, "PBE0-D3(BJ)_entropy_at_298_K_J_per_mol_K": 27, "ωB97M-V_Gibbs_energy_at_1_bar_kJ_per_mol": {"298 K": -140, "500 K": -147, "700 K": -155}, "D3(BJ)_dispersion's_part_of_PBE0's_value_kJ_per_mol": 26.8}, "barrier": {"path": "One step, in the reactant's spin, in which one molecule of the co-reactant binds to the centre, and passes a hydrogen to the leaving ligand's donor atom. No other mechanism was searched, and one may be faster. Any complex of the two reactants isn't calculated here. Where a Lewis acid meets a base such as NH3 or H2O, the barrier from their complex can be higher by 100 kJ/mol or more.", "search": "It's the lowest found in 48 tries with the learned potential OrbMol-v2, refined in PBE0-D3(BJ). Only the potential's own saddle, which lies close by, was followed downhill to both sides.", "check_against_measurements": "This kind of step is unchecked, as the check had no such case. A check on 9 measured activation energies (of β-hydride elimination from alkyls of B, Al and Ga, and of the decay of SiH4, Si2H6 and GeH4) missed its marks, as only 5 gave a saddle in PBE0. With ωB97M-V added for such saddles, 9 of the same cases give one, and ωB97M-V is off by a mean of 10 kJ/mol (6.3%), and most on Si2H6, whose saddle lies under its products. Its changes between like molecules are 83% off, and too few are clear for a verdict.", "notes": ["The saddle lies below the separate reactants, which first bind to each other."], "from_the_separate_reactants_to_the_saddle_without_tunnelling": {"enthalpy_at_298_K_kJ_per_mol": {"ωB97M-V": -42.6, "PBE0-D3(BJ)": -46.8, "r²SCAN-D4": -55.4, "ωB97M(2)": -40.4}, "agreement": "The 4 values agree on its sign. They span 15 kJ/mol, or 35% of ωB97M-V's.", "its_parts_kJ_per_mol": {"ωB97M-V electronic energy": -44.8, "spin–orbit shift": 0.0, "PBE0-D3(BJ) zero-point energy": 8.2, "heating to 298 K": -6.1}, "PBE0-D3(BJ)_entropy_at_298_K_J_per_mol_K": -158, "ωB97M-V_Gibbs_energy_at_1_bar_kJ_per_mol": {"298 K": 4, "500 K": 37, "700 K": 70}, "D3(BJ)_dispersion's_part_of_PBE0's_value_kJ_per_mol": -9.7}, "saddle_in_PBE0-D3(BJ)": {"imaginary_wavenumber_cm⁻¹": 86, "breaking": [{"bond": "F–H", "length_Å": 1.037, "order": 0.49}, {"bond": "Zr–N", "length_Å": 2.162, "order": 0.64}], "forming": [{"bond": "N–H", "length_Å": 1.433, "order": 0.32}, {"bond": "Zr–F", "length_Å": 3.03, "order": 0.05}], "moving_hydrogen's_intrinsic_charge_e": 0.38, "centre's_intrinsic_charge_e": 1.39, "atoms_Å": "Zr 0.000 0.000 0.000; C 3.825 1.528 1.912; C 2.585 1.706 1.051; N 2.049 0.461 0.515; C 2.949 -0.276 -0.371; C 3.463 0.504 -1.567; H 3.631 0.834 2.732; H 4.667 1.144 1.332; H 4.129 2.487 2.336; H 1.797 2.165 1.656; H 2.802 2.419 0.247; H 3.793 -0.690 0.195; H 2.406 -1.158 -0.742; H 2.635 0.887 -2.165; H 4.089 1.345 -1.264; H 4.070 -0.143 -2.204; C -2.509 -2.614 1.394; C -1.895 -2.327 0.032; N -0.490 -1.968 0.083; C 0.413 -3.075 0.321; C 0.671 -3.928 -0.913; H -3.565 -2.877 1.296; H -2.429 -1.735 2.035; H -2.005 -3.442 1.895; H -2.044 -3.190 -0.632; H -2.450 -1.504 -0.437; H 0.032 -3.709 1.132; H 1.361 -2.683 0.700; H 1.131 -3.332 -1.705; H -0.253 -4.351 -1.311; H 1.341 -4.758 -0.677; C -1.051 2.670 2.815; C -1.219 1.231 2.348; N -1.456 1.083 0.923; C -2.668 1.677 0.409; C -3.950 1.096 0.988; H -0.262 3.173 2.251; H -1.970 3.244 2.685; H -0.789 2.700 3.874; H -2.016 0.752 2.933; H -0.311 0.667 2.611; H -2.671 1.534 -0.675; H -2.670 2.766 0.569; H -4.028 1.275 2.062; H -4.822 1.551 0.514; H -3.995 0.017 0.826; C 0.231 2.808 -1.606; C -0.153 1.722 -2.590; N -0.286 0.409 -1.992; C -0.648 -0.592 -2.981; C 0.504 -1.026 -3.875; H -0.495 2.891 -0.794; H 0.281 3.774 -2.110; H 1.212 2.617 -1.167; H -1.105 1.997 -3.073; H 0.594 1.708 -3.398; H -1.467 -0.207 -3.607; H -1.037 -1.472 -2.465; H 0.174 -1.786 -4.587; H 1.311 -1.453 -3.276; H 0.916 -0.194 -4.448; F 1.470 -0.859 2.507; H 1.830 -0.324 1.695"}}, "rates": {"method": "Transition-state theory for this one path, with no tunnelling or recrossing, for a free precursor molecule in 100 Pa of the co-reactant. It's capped where the step or its reverse would outrun the collisions of hard spheres 5 Å across. Where the two bind by over about 90 kJ/mol, most of the precursor can be held as their complex, and reacts more slowly than this. It's the forward rate alone, in the high-pressure limit, so a small molecule at a reactor's pressure can be far slower, and a surface far faster. The rates aren't checked against measurements, and an error of 10 kJ/mol changes one 8-fold at 300 °C. The methods share their entropies, whose error can be tenfold too, and isn't in the spread.", "200 °C": {"log10_of_the_rate_per_s": {"ωB97M-V": 6.4, "PBE0-D3(BJ)": 6.8, "r²SCAN-D4": 6.9, "ωB97M(2)": 6.1}, "spread_across_methods_in_powers_of_ten": 0.8, "at the cap that the reactants' meeting sets": ["r²SCAN-D4"], "in_ωB97M-V": {"set_by": "the saddle", "ΔH_kJ_per_mol": -44, "log10_of_the_prefactor_of_exp(−ΔH/RT)_per_s": 1.5}}, "300 °C": {"log10_of_the_rate_per_s": {"ωB97M-V": 5.6, "PBE0-D3(BJ)": 6.0, "r²SCAN-D4": 6.8, "ωB97M(2)": 5.4}, "spread_across_methods_in_powers_of_ten": 1.4, "in_ωB97M-V": {"set_by": "the saddle", "ΔH_kJ_per_mol": -45, "log10_of_the_prefactor_of_exp(−ΔH/RT)_per_s": 1.5}}, "400 °C": {"log10_of_the_rate_per_s": {"ωB97M-V": 5.1, "PBE0-D3(BJ)": 5.4, "r²SCAN-D4": 6.0, "ωB97M(2)": 4.9}, "spread_across_methods_in_powers_of_ten": 1.2, "in_ωB97M-V": {"set_by": "the saddle", "ΔH_kJ_per_mol": -45, "log10_of_the_prefactor_of_exp(−ΔH/RT)_per_s": 1.5}}}, "species": [{"species": "Zr(NEt2)4", "name": "tetrakis(diethylamido)zirconium", "formula": "C16H40N4Zr", "spin": "singlet", "starts_relaxed": {"by the learned potential": 60, "by DFT, until clearly higher": 2}, "in_PBE0-D3(BJ)": {"bonds_to_the_centre": [{"ligand": "NEt2", "count": 3, "distances_Å": {"Zr–N": 2.055}, "bond_order": 0.93, "relaxed_force_constant_N_per_m": 267, "ligand's_intrinsic_charge_e": -0.34}, {"ligand": "NEt2", "count": 1, "distances_Å": {"Zr–N": 2.067}, "bond_order": 0.92, "relaxed_force_constant_N_per_m": 264, "ligand's_intrinsic_charge_e": -0.35}], "angles_degrees": {"N–Zr–N": [106, 107, 108, 109, 110, 116]}, "centre's_charge_e": {"intrinsic": 1.35, "Bader": 2.39}, "dipole_moment_D": 0.6, "highest_filled_level_eV": -5.5, "orbital_gap_eV": 5.26, "zero_point_energy_kJ_per_mol": 1451.2, "entropy_at_298_K_J_per_mol_K": 814, "strongest_harmonic_infrared_bands_[cm⁻¹,km/mol]": [[1037, 131], [2947, 194], [2957, 201], [2991, 149], [3120, 316]], "atoms_Å": "Zr 0.000 0.000 0.000; C 3.224 0.617 2.604; C 2.547 1.359 1.460; N 1.936 0.495 0.479; C 2.854 -0.236 -0.374; C 3.656 0.619 -1.345; H 2.506 -0.025 3.119; H 4.041 -0.014 2.249; H 3.641 1.319 3.329; H 1.771 2.009 1.874; H 3.274 2.037 0.991; H 3.540 -0.856 0.222; H 2.273 -0.959 -0.968; H 2.990 1.173 -2.007; H 4.290 1.337 -0.822; H 4.306 -0.008 -1.959; C -2.160 -2.724 1.825; C -1.605 -2.519 0.423; N -0.253 -1.999 0.387; C 0.773 -2.971 0.699; C 1.079 -3.932 -0.442; H -3.173 -3.131 1.788; H -2.190 -1.772 2.358; H -1.545 -3.416 2.403; H -1.671 -3.461 -0.141; H -2.266 -1.823 -0.108; H 0.501 -3.550 1.593; H 1.689 -2.437 0.967; H 1.428 -3.384 -1.319; H 0.195 -4.501 -0.737; H 1.852 -4.648 -0.153; C -0.823 2.431 3.003; C -1.020 1.035 2.427; N -1.458 0.997 1.050; C -2.784 1.519 0.846; C -3.330 1.219 -0.535; H -0.155 3.020 2.371; H -1.773 2.963 3.070; H -0.398 2.381 4.008; H -1.719 0.477 3.073; H -0.062 0.489 2.514; H -2.810 2.608 1.005; H -3.465 1.093 1.602; H -3.395 0.142 -0.706; H -4.330 1.640 -0.648; H -2.690 1.636 -1.313; C 0.228 2.643 -1.840; C -0.052 1.463 -2.753; N -0.329 0.245 -2.025; C -0.836 -0.812 -2.874; C 0.192 -1.404 -3.829; H -0.621 2.844 -1.181; H 0.421 3.544 -2.424; H 1.106 2.463 -1.213; H -0.917 1.707 -3.392; H 0.799 1.343 -3.441; H -1.693 -0.438 -3.458; H -1.223 -1.617 -2.242; H -0.247 -2.213 -4.417; H 1.039 -1.810 -3.271; H 0.574 -0.657 -4.526"}}, {"species": "HF", "name": "hydrogen fluoride", "formula": "HF", "smiles": "F", "spin": "singlet"}, {"species": "ZrF(NEt2)3", "name": "tris(diethylamido)fluorozirconium", "formula": "C12H30FN3Zr", "spin": "singlet", "starts_relaxed": {"by the learned potential": 68, "by DFT, until clearly higher": 2}, "in_PBE0-D3(BJ)": {"bonds_to_the_centre": [{"ligand": "F", "count": 1, "distances_Å": {"Zr–F": 1.953}, "bond_order": 0.7, "relaxed_force_constant_N_per_m": 300, "ligand's_intrinsic_charge_e": -0.56}, {"ligand": "NEt2", "count": 3, "distances_Å": {"Zr–N": 2.048}, "bond_order": 0.99, "relaxed_force_constant_N_per_m": 282, "ligand's_intrinsic_charge_e": -0.31}], "angles_degrees": {"F–Zr–N": [114], "N–Zr–N": [105]}, "centre's_charge_e": {"intrinsic": 1.48, "Bader": 2.47}, "dipole_moment_D": 1.65, "highest_filled_level_eV": -6.03, "orbital_gap_eV": 5.81, "zero_point_energy_kJ_per_mol": 1096.0, "entropy_at_298_K_J_per_mol_K": 682, "strongest_harmonic_infrared_bands_[cm⁻¹,km/mol]": [[594, 148], [1182, 232], [1225, 167], [2967, 576], [3123, 186]], "atoms_Å": "Zr 0.000 0.000 0.000; F -0.636 1.762 0.551; C -3.009 -0.499 0.694; C -2.237 -1.667 1.281; N -0.810 -1.539 1.083; C -0.051 -2.599 1.717; C -0.144 -3.942 1.005; H -2.730 0.446 1.165; H -4.081 -0.638 0.838; H -2.842 -0.409 -0.385; H -2.610 -2.597 0.829; H -2.460 -1.743 2.357; H -0.383 -2.719 2.760; H 1.000 -2.300 1.757; H -1.169 -4.313 0.969; H 0.219 -3.855 -0.021; H 0.461 -4.692 1.520; C 0.479 1.769 -2.536; C -0.087 0.453 -3.036; N -0.412 -0.454 -1.955; C -1.035 -1.681 -2.411; C -0.078 -2.652 -3.088; H -0.238 2.303 -1.908; H 1.398 1.618 -1.959; H 0.735 2.419 -3.374; H -0.986 0.651 -3.639; H 0.641 -0.005 -3.721; H -1.857 -1.442 -3.104; H -1.488 -2.182 -1.553; H 0.726 -2.934 -2.404; H -0.603 -3.561 -3.391; H 0.377 -2.221 -3.981; C 1.812 0.703 2.453; C 2.727 0.092 1.408; N 2.027 -0.233 0.184; C 2.903 -0.732 -0.857; C 3.399 -2.153 -0.628; H 1.374 1.642 2.105; H 0.997 0.021 2.721; H 2.363 0.913 3.370; H 3.199 -0.804 1.835; H 3.548 0.793 1.192; H 3.769 -0.060 -0.964; H 2.367 -0.701 -1.809; H 2.556 -2.844 -0.558; H 3.981 -2.238 0.291; H 4.038 -2.475 -1.454"}}, {"species": "HNEt2", "name": "diethylamine", "formula": "C4H11N", "smiles": "CCNCC", "spin": "singlet"}], "run_times": ["search over shapes, conformers and spins, with the learned potential OrbMol-v2, 4 runs (2 to 61 atoms): 10 to 1,355 s each on 4 vCPUs (AMD EPYC).", "PBE0-D3(BJ) relaxations and vibrations, in the DFT code (61 atoms): 1,263 s on 32 vCPUs (AMD EPYC).", "single points in four functionals, with PBE0's charges and bond orders, in the DFT code, 2 runs (61 to 63 atoms): 459 to 494 s each on 32 vCPUs (AMD EPYC).", "PBE0-D3(BJ) relaxations and vibrations, in the DFT code, 2 runs (2 to 16 atoms): 4 to 40 s each on 4 vCPUs (AMD EPYC).", "single points in four functionals, with PBE0's charges and bond orders, in the DFT code, 2 runs (2 to 16 atoms): 9 to 66 s each on 4 vCPUs (AMD EPYC).", "PBE0-D3(BJ) relaxations and vibrations, in the DFT code (47 atoms): 1,014 s on 16 vCPUs (AMD EPYC).", "single points in four functionals, with PBE0's charges and bond orders, in the DFT code (47 atoms): 514 s on 16 vCPUs (AMD EPYC).", "PBE0 single points without and with spin–orbit coupling, in the DFT code, 2 runs (61 to 63 atoms): 47 to 54 s each on 32 vCPUs (AMD EPYC).", "PBE0 single points without and with spin–orbit coupling, in the DFT code, 2 runs (2 to 16 atoms): 3 to 6 s each on 4 vCPUs (AMD EPYC).", "PBE0 single points without and with spin–orbit coupling, in the DFT code (47 atoms): 65 s on 16 vCPUs (AMD EPYC).", "search for the saddle point, with the learned potential OrbMol-v2 (63 atoms): 5,807 s on 4 vCPUs (AMD EPYC).", "PBE0-D3(BJ) saddle search and vibrations, in the DFT code (63 atoms): 789 s on 32 vCPUs (AMD EPYC)."]}